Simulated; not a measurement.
{"title": "Ga dissolved in Ti₅Si₃", "series": ["Ga in silicides, between the sites", "Ga in silicides, on a metal's site", "Ga in silicides, on a non-metal's site", "Guests in Ti₅Si₃, between the sites", "Guests in Ti₅Si₃, on the Si site", "Guests in Ti₅Si₃, on the Ti site"], "method": "Plane-wave PAW DFT in our DFT code, in a neutral periodic cell of the ideal crystal, of fixed size, at 0 K, with no zero-point energy or spin–orbit coupling. The learned potential PET-OMat-S 1.0 proposed starting structures, and gives none of the values. r²SCAN relaxed them with quicker settings: a 2×2×2 k-mesh, a smearing of 0.2 eV, coarser grids, larger cores for a host's late metals, and plane waves that fade out around 390 eV. r²SCAN's energies are single points at those structures, on a 5×5×5 mesh (interpolated from a coarser one) with that cutoff at 390 eV and a search for lower electronic and magnetic states, and are extrapolated from a smearing of 0.1 eV to none. PBEsol, RPBE and optB86b-vdW gave single points on the coarse mesh, with spin only where r²SCAN has moments and with those structures stretched to each one's own lattice, and take r²SCAN's correction for the mesh.", "definitions": "A solution energy is that of putting one guest atom in the crystal, and is positive where that costs energy. The guest comes from orthorhombic (α) Ga. A removed host atom goes to a reservoir at either of two limits. Each is where the host meets that pure element (hexagonal close-packed Ti; diamond-cubic Si) or, if that comes first, where the other element's vacancies cost nothing. Each method has its own limits, which are named as in r²SCAN. These are outer bounds, which ignore antisites, the host's other compounds and any that the guest would form. A relaxation volume is by how much the defect would swell the crystal at a fixed shape (which the bulk modulus also assumes), from the cell's pressure. The strain energy is roughly what that swelling would take off the solution energy, and hasn't been taken off. A route's highest saddle includes the making of any vacancy, and so is its activation energy in equilibrium, along its easiest direction. Routes and sites that aren't listed aren't compared, and may be lower.", "known_errors": "These solution energies haven't been checked against measurements. Interstitials' barriers in compounds haven't been checked against measurements. In compounds, activation energies were on average 51% off the measured ones, and 9 of 10 were too high. That misses our mark for the values. In tests, a final mesh 1.6 times as dense moved 9 solution energies by 0.03 eV on average (0.9% of their size, and 0.06 eV at most). Cells of twice the size moved 15 solution energies by 0.05 eV on average (1.4% of their size, and 0.19 eV at most). VASP in our DFT code's place moved 9 solution energies by 0.01 eV on average (0.3% of their size, and 0.03 eV at most).", "doubts": ["Some of these results are doubtful; see the notes after them."], "host": {"name": "Ti₅Si₃", "structure": "Mn₅Si₃ type", "space_group": "P6_3/mcm (193)", "r²SCAN lattice constants, Å": [7.444, 7.444, 5.113], "r²SCAN bulk modulus, GPa": 148, "supercell": "144 sites, at least 12.89 Å from their images", "formation energy, eV per atom": {"r²SCAN": -0.81, "PBEsol": -0.84, "RPBE": -0.75, "optB86b-vdW": -0.78}, "r²SCAN chemical potentials, in eV from the pure elements'": {"Ti-rich": {"Ti": 0.0, "Si": -2.17}, "Si-rich": {"Ti": -1.3, "Si": 0.0}}}, "sites": {"on the Ti site": {"solution energy, eV": {"against pure Ti": {"r²SCAN": 1.82, "PBEsol": 1.64, "RPBE": 1.71, "optB86b-vdW": 1.72}, "Ti-rich": {"r²SCAN": 1.82, "PBEsol": 1.64, "RPBE": 1.71, "optB86b-vdW": 1.72}, "Si-rich": {"r²SCAN": 0.52, "PBEsol": 0.29, "RPBE": 0.51, "optB86b-vdW": 0.48}}, "agreement": "r²SCAN, PBEsol, RPBE and optB86b-vdW put its value against pure Ti from 1.64 to 1.82 eV, a spread of 10% of r²SCAN's value.", "in r²SCAN": {"guest's nearest atoms' distances, Å": {"Ti": [2.54, 2.54, 3.11, 3.12, 3.12, 3.12, 3.12, 3.12], "Si": [2.67, 2.67, 2.67, 2.67, 2.67, 2.67]}, "guest's moment, μB": 0.01, "relaxation volume, Å³": -1.2, "those distances in the perfect crystal, Å": {"Ti": [2.56, 2.56, 3.12, 3.12, 3.12, 3.12, 3.12, 3.12], "Si": [2.63, 2.63, 2.63, 2.63, 2.63, 2.63]}, "guest's distance from the site, Å": 0.0, "largest move of a host atom, Å": 0.05, "strain energy of the fixed cell, eV": 0.0, "atoms around the guest (x y z from it, Å)": "Ti 0.00 0.00 2.54; Ti 0.00 0.00 -2.54; Si -1.48 -1.79 -1.32; Si 0.81 2.18 1.32; Si 1.47 -1.79 1.32; Si -2.29 -0.38 1.32; Si -0.81 2.17 -1.32; Si 2.29 -0.38 -1.32; Ti 2.79 0.52 1.28; Ti 1.85 2.16 -1.28; Ti -2.79 0.53 -1.28; Ti 0.94 -2.68 -1.28; Ti -1.86 2.16 1.28; Ti -0.94 -2.69 1.28", "each Wyckoff site's energy over the lowest, with the quicker settings, eV": [["4d", 0.0], ["6g", 0.1]]}}, "on the Si site": {"solution energy, eV": {"against pure Si": {"r²SCAN": 0.82, "PBEsol": 0.96, "RPBE": 0.89, "optB86b-vdW": 0.87}, "Ti-rich": {"r²SCAN": -1.35, "PBEsol": -1.28, "RPBE": -1.12, "optB86b-vdW": -1.2}, "Si-rich": {"r²SCAN": 0.82, "PBEsol": 0.96, "RPBE": 0.89, "optB86b-vdW": 0.87}}, "agreement": "r²SCAN, PBEsol, RPBE and optB86b-vdW put its value against pure Si from 0.82 to 0.96 eV, a spread of 17% of r²SCAN's value.", "in r²SCAN": {"guest's nearest atoms' distances, Å": {"Ti": [2.59, 2.59, 2.65, 2.65, 2.65, 2.65, 2.7, 2.81, 2.81], "Si": [3.0, 3.01]}, "guest's moment, μB": 0.0, "relaxation volume, Å³": 2.7, "those distances in the perfect crystal, Å": {"Ti": [2.56, 2.56, 2.63, 2.63, 2.63, 2.63, 2.66, 2.77, 2.77], "Si": [3.02, 3.02]}, "guest's distance from the site, Å": 0.01, "largest move of a host atom, Å": 0.04, "strain energy of the fixed cell, eV": 0.0, "atoms around the guest (x y z from it, Å)": "Ti -0.41 -2.56 0.00; Ti 2.42 -0.93 0.00; Ti 1.48 1.79 -1.29; Ti -2.29 -0.38 1.29; Ti -2.29 -0.38 -1.29; Ti 1.48 1.79 1.29; Ti -1.35 2.34 0.00; Ti 0.54 -0.93 -2.59; Ti 0.54 -0.93 2.60; Si -0.80 1.39 -2.54; Si -0.80 1.39 2.55"}}, "added, as an interstitial": {"solution energy, eV": {"r²SCAN": 0.52, "PBEsol": 0.38, "RPBE": 0.53, "optB86b-vdW": 0.37}, "agreement": "r²SCAN, PBEsol, RPBE and optB86b-vdW put it from 0.37 to 0.53 eV, a spread of 31% of r²SCAN's value.", "in r²SCAN": {"form": "The guest is on a site of Si, 0.01 Å from its centre. An atom of Si (3.1 Å from the guest) lies off the sites, 2.41 Å from an atom of Ti.", "guest's nearest atoms' distances, Å": {"Ti": [2.62, 2.63, 2.66, 2.66, 2.66, 2.66, 2.71, 2.83, 2.88], "Si": [3.0, 3.01, 3.14]}, "guest's moment, μB": 0.0, "relaxation volume, Å³": 15.5, "atoms around the guest (x y z from it, Å)": "Ti 2.49 0.83 -0.12; Ti -0.53 2.57 -0.12; Ti 1.48 -1.79 -1.30; Ti -2.29 0.39 -1.30; Ti -2.30 0.37 1.28; Ti 1.48 -1.81 1.28; Ti -1.36 -2.35 -0.02; Ti 0.53 0.92 -2.63; Ti 0.48 0.83 2.72; Si -0.82 -1.42 2.52; Si -0.81 -1.40 -2.55; Si 1.44 2.49 1.26", "strain energy of the fixed cell, eV": 0.05}}}, "compared": {"Ti-rich": {"lowest of these sites": {"r²SCAN": "Si site", "PBEsol": "Si site", "RPBE": "Si site", "optB86b-vdW": "Si site"}, "each route's highest saddle over the guest on its lowest site, eV": {"as an interstitial": {"r²SCAN": 3.86, "PBEsol": 3.57, "RPBE": 3.6, "optB86b-vdW": 3.47}, "by Ti vacancies": {"r²SCAN": 8.3, "PBEsol": 8.15, "RPBE": 7.5, "optB86b-vdW": 7.84}}, "lowest of these routes": {"r²SCAN": "as an interstitial", "PBEsol": "as an interstitial", "RPBE": "as an interstitial", "optB86b-vdW": "as an interstitial"}}, "Si-rich": {"lowest of these sites": {"r²SCAN": "interstitial", "PBEsol": "Ti site", "RPBE": "Ti site", "optB86b-vdW": "interstitial"}, "each route's highest saddle over the guest on its lowest site, eV": {"as an interstitial": {"r²SCAN": 1.99, "PBEsol": 2.0, "RPBE": 1.98, "optB86b-vdW": 1.9}, "by Ti vacancies": {"r²SCAN": 3.82, "PBEsol": 3.89, "RPBE": 3.48, "optB86b-vdW": 3.79}}, "lowest of these routes": {"r²SCAN": "as an interstitial", "PBEsol": "as an interstitial", "RPBE": "as an interstitial", "optB86b-vdW": "as an interstitial"}}}, "notes_on_the_results": {"doubts": ["The route by Ti vacancies has doubts, which its own record lists."]}, "run_times": ["r²SCAN relaxation of the perfect supercell, in our DFT code (144 atoms): 132 s on 16 vCPUs (AMD EPYC).", "r²SCAN single points at the full cutoff, on the fine mesh with a search for lower electronic states, and on the coarse mesh, in our DFT code, 7 runs (144 to 145 atoms): 1,220 to 5,582 s each on 32 vCPUs (AMD EPYC, Intel Xeon).", "single points in PBEsol, RPBE, optB86b-vdW, in our DFT code, 4 runs (144 to 145 atoms): 230 to 5,844 s each on 8 vCPUs (AMD EPYC, Intel Xeon).", "relaxations of a reference crystal or molecule in each functional, in our DFT code, 8 runs (2 to 16 atoms): 5 to 217 s each on 8 vCPUs (AMD EPYC, Intel Xeon).", "a search for single sites' forms with the learned potential PET-OMat-S 1.0, which only proposes structures, 2 runs (144 atoms): 80 to 175 s each on 4 vCPUs (AMD EPYC).", "r²SCAN relaxations of one site, in our DFT code, 2 runs (144 atoms): 234 to 1,021 s each on 8 vCPUs (AMD EPYC, Intel Xeon).", "a search for forms and paths with the learned potential PET-OMat-S 1.0, which only proposes structures (145 atoms): 922 s on 8 vCPUs (Intel Xeon).", "a stretch of the search for the lowest path, which is many r²SCAN relaxations and elastic bands, in our DFT code, 3 runs (145 atoms): 7 to 6,609 s each on 16 vCPUs (Intel Xeon)."]}